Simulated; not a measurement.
{"formula": "RbCeAuS3", "space_group": "Cmcm", "property": "orbital make-up of the electronic states", "method": {"name": "r²SCAN+rVV10, with Löwdin's projections of the states", "program": "our DFT code", "known_error": "In our tests on 61 crystals, our DFT code and VASP agreed within 0.05 eV on a centre and 1 point on a share nine times in ten, but another choice of orbitals often changes a share by 10 to 60% of itself, and typically moves a centre by 0.1 eV, or by 0.3 for an early metal's d and 0.7 for a metal's p."}, "notes": ["Our DFT code projects the states on free atoms' orbitals, made orthogonal by Löwdin's method, and our own script averages over energy, so counts and shares are approximate.", "A shell's centre is the mean energy of the middle 80% of its filled states, over all its element's atoms, and its marks are the means around their 10% and 90% points. Its count includes its share of the bonds, so a formally empty shell has one too.", "Energies are from the valence-band top, and states are counted down to −12 eV, or −17 for Rb 4p, Ce 5d and S 3p. A shell may have gaps between its marks, so its centre is a mean and needn't be a level. Weight in a distant band can pull a mark far out, and the centre too.", "The shares of the highest filled and the lowest empty state are means over any states that are degenerate with them. Those within 0.3 eV can differ, since a flatter band nearby can outweigh that state.", "The rest of the states lies in shells that aren't named, such as most elements' outer s, or in no orbital, as between the atoms. Most metals' empty p shells aren't projected on, so their neighbours' counts and shares take in part of that weight.", "The d shell of Ce is wide enough to take in part of the neighbours' states, so its weight in the filled states can be too high.", "These states are calculated without spin–orbit coupling, which would split Au 5d, Ce 4f and Rb 4p.", "The remaining notes are on the crystal's structure and ground state.", "r²SCAN leaves the 4f electron of trivalent Ce at the Fermi level, which can make an insulator a metal. A partly filled 4f shell has several states in r²SCAN, and a calculation can end in one that is up to 0.1 eV per atom above the lowest.", "With spin–orbit coupling a gap in r²SCAN+rVV10 is usually too narrow, so it needn't be nearer the real one than the gap without."], "caution": "The crystal's structure or ground state is in some doubt; see the notes after the results.", "structure": {"cell": {"a": 4.107, "b": 14.385, "c": 10.437}, "sites": [["Rb", "4c", 0, 0.2591, 0.25], ["Ce", "4a", 0, 0, 0], ["Au", "4c", 0, 0.5515, 0.25], ["S", "4c", 0, 0.9398, 0.25], ["S", "8f", 0, 0.3749, 0.542]], "relaxed_in": "r²SCAN+rVV10", "starting_structure": "a calculated one from the Alexandria database"}, "values": {"filled_shells": {"Rb 4p": {"electrons_per_atom": 6.0, "centre_eV": -10.34, "lower_mark_eV": -10.5, "upper_mark_eV": -10.3}, "Ce 5d": {"electrons_per_atom": 2.2, "centre_eV": null, "lower_mark_eV": null, "upper_mark_eV": -1.1}, "Ce 4f": {"electrons_per_atom": 1.1, "centre_eV": -0.79, "lower_mark_eV": -2.4, "upper_mark_eV": -0.2}, "Au 5d": {"electrons_per_atom": 9.5, "centre_eV": -3.52, "lower_mark_eV": -4.6, "upper_mark_eV": -0.8}, "S 3p": {"electrons_per_atom": 4.6, "centre_eV": -2.22, "lower_mark_eV": -4.5, "upper_mark_eV": -0.4}}, "shares_within_0.3_eV_of_the_valence_band_top_percent": {"S 3p": 56, "Au 5d": 23, "Ce 4f": 14, "Ce 5d": 2, "the rest": 4}, "shares_within_0.3_eV_of_the_conduction_band_bottom_percent": {"Ce 4f": 97, "S 3p": 2, "Ce 5d": 1, "the rest": 1}, "shares_of_the_highest_filled_state_percent": {"S 3p": 51, "Au 5d": 25, "Ce 4f": 23, "the rest": 1}, "shares_of_the_lowest_empty_state_percent": {"Ce 4f": 98, "the rest": 1}}, "ground_state": {"method": "r²SCAN+rVV10", "program": "our DFT code", "energy_above_hull_meV_per_atom": 5, "magnetic_order": "none"}, "notes_on_the_results": {"notes": ["Part of Ce 5d lies far down, among the s bands, which pull its lower mark down to −12.0 eV, and can pull its centre too, which comes out at −3.65 eV, so neither is given as a value.", "The highest energy at which Rb 4p holds most of the states is −10.16 eV, and the next band begins 4.80 eV above that.", "The remaining notes are on the crystal's structure and ground state.", "At its size, the gap in r²SCAN+rVV10 is typically 20 to 40% too narrow, by our tests, and can be under half the real one.", "Its Ce comes out tetravalent, with no moment, which is doubtful in a compound without N, O, F or Cl: in our tests Ce was trivalent in all 30 such compounds that had a gap and a measured structure, though most of their formulas ask for that. So the real crystal, if it exists, may have moments on Ce, and then a narrower gap or none, whatever the method's usual error."]}, "run_times": {"this_property": ["Our DFT code, r²SCAN+rVV10 single point with density of states (12 atoms, 192 k-points, 1,176-point k-mesh for the density of states): 72 s on 16 vCPUs (Intel Xeon)."]}}